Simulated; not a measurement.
{"title": "The residual resistivity of Ta (bcc) with In on sites of Ta, 3.0 for each 100 of all its sites", "composition, at.%": {"Ta": 97.0, "In": 3.0}, "the perfect crystal": "Ta (bcc), Im-3m (229)", "series": ["The residual resistivity of Ta (bcc) with In on sites of Ta", "The residual resistivity of Ta (bcc) with defects, about 3 for each 100 of all the crystal's sites", "The residual resistivity of metals with In on sites of the host, about 3 for each 100 of all the crystal's sites"], "method": "The Kubo–Greenwood formula, summed by our own script on the levels and velocities of plane-wave PAW DFT in VASP 6.6.1, in r²SCAN, PBEsol and LDA, all on structures that PBEsol relaxed at 400 eV on 2×2×2 k-points. Each method has one self-consistent run on each cell, on 8 other inequivalent k-points, at 400 eV, with a Gaussian smearing of 0.1 eV and the PBE PAW datasets In and Ta. The runs have no spin, and no moments were tried. A periodic cell conducts perfectly by itself, so each one's conductivity, as a mean over directions, was summed with an added scattering rate η of 0.1 to 0.5 eV (a Lorentzian's half width), and fitted to 1/(ρ + aη) + cη. The result is the cells' mean ρ, and the extrapolation is our own. The atoms are at rest, so it leaves out phonons, as well as grain boundaries, surfaces, spin–orbit coupling and localisation beyond the cell.", "structures found by": "Three supercells of different shapes each had 200 Ta sites. In each, 6 random Ta atoms were replaced by In. Each cell was shaken and relaxed on the learned potential PET-MAD, and PBEsol then relaxed its atoms and its cell. The disorder is frozen in, and wasn't annealed. We didn't calculate whether the crystal would hold so much, or would hold it in this form, so a real film may instead have other defects, clusters or a second phase.", "our tests": "We compared about 680 of our results with about 3 defects for each 100 sites, in PBEsol, with the dilute limit by another method and program, which they needn't match exactly. In hosts with ample carriers, about 530 defects with no spin gave a median of 0.99 times that limit, with four fifths between 0.78 and 1.22 times, and all between 0.3 and 2.5. Another 70 weak scatterers, whose limit is under 5 µΩ·cm, gave 0.8 to 2.3 times, and 34 that were run with spin 0.2 to 1.9. In semimetals and other hosts with few carriers, 46 gave 0.1 to 3.3 times. That leaves out the cases that we call unresolved and ten whose guests lay in another place, and no larger amount was compared. The functionals share these errors, so their spread is no bound on them.", "lab check": "This method narrowly passed its lab check on crystals. r²SCAN (or PBEsol, for three with moments) was off by a factor of 1.32 on average, where our limit for passing is 1.35, against the measured residual resistivities of 21 crystals with 2 to 26% of vacancies or solutes. It gave 0.6 to 1.3 times the measured value, but 3.5 times for one nitride whose perfect crystal is unstable. It put in the right order all ten pairs that differ only in amount, and whose measured values differ by over 20%. None had interstitials or exchanged atoms, and none was of NiAl, TiN, Ru, Mo, Rh or Ir.", "results": {"r²SCAN": {"the residual resistivity, in µΩ·cm": 19.8, "the same from each cell alone, µΩ·cm": [19.8, 21.1, 18.4], "the same from η of 0.2 to 0.6 eV, µΩ·cm": 20.5, "the same for the perfect crystal, which should give zero, µΩ·cm": 0.0, "states at the Fermi level, per eV and atom": 1.1, "the perfect crystal's states there": 1.2}, "PBEsol": {"the residual resistivity, in µΩ·cm": 19.1, "the same from each cell alone, µΩ·cm": [20.0, 20.0, 17.4], "the same from η of 0.2 to 0.6 eV, µΩ·cm": 19.8, "the same for the perfect crystal, which should give zero, µΩ·cm": 0.0, "states at the Fermi level, per eV and atom": 1.1, "the perfect crystal's states there": 1.3}, "LDA": {"the residual resistivity, in µΩ·cm": 19.1, "the same from each cell alone, µΩ·cm": [20.2, 19.9, 17.1], "the same from η of 0.2 to 0.6 eV, µΩ·cm": 19.7, "the same for the perfect crystal, which should give zero, µΩ·cm": 0.0, "states at the Fermi level, per eV and atom": 1.1, "the perfect crystal's states there": 1.3}}, "the methods' range, as % of their mean": 4, "the resistivity over the number of defects for each 100 of all the sites, µΩ·cm": {"r²SCAN": 6.6, "PBEsol": 6.4, "LDA": 6.4}, "each element's rough share of the states at the Fermi level within the atoms' spheres, in r²SCAN, %": {"Ta": 99, "In": 1}, "the relaxed cells, in PBEsol": {"density, g/cm³": 16.9, "the perfect crystal's density, g/cm³": 17.1, "swelling over the perfect crystal with as many sites, % by volume (unsure by 0.5 points or more)": 0.6, "the largest principal strain of any cell against the perfect crystal, at equal volumes, % (unsure by up to 2 points)": 0.2, "rms move of the atoms from their sites, Å": 0.05, "shortest and typical distance from an atom of the first element to the nearest of the second, Å": {"In–In": [2.98, 4.75], "In–Ta": [2.88, 2.91], "Ta–Ta": [2.73, 2.8]}}, "the first cell": {"vectors, Å": [[-3.28, -6.559, -13.115], [3.273, -13.111, 6.556], [-14.762, -1.645, 4.921]], "atoms, Å": [["In", -8.21, -11.47, -4.92], ["In", -9.84, -16.4, 0.01], ["In", -4.93, -11.47, 1.64], ["In", -13.13, -6.56, 3.27], ["In", -9.89, -3.33, 3.33], ["In", -8.15, -1.6, 1.61], ["Ta", -9.88, -19.63, -3.23], ["Ta", -8.21, -18.04, -4.9], ["Ta", -6.58, -16.4, -6.56], ["Ta", -6.49, -19.64, -3.24], ["Ta", -4.91, -18.03, -4.92], ["Ta", -3.27, -16.4, -6.55], ["Ta", -1.65, -14.76, -8.2], ["Ta", -1.64, -18.04, -4.93], ["Ta", -14.77, -14.76, -4.92], ["Ta", -13.12, -13.13, -6.54], ["Ta", -14.76, -18.04, -1.64], ["Ta", -13.14, -16.4, -3.29], ["Ta", -11.48, -14.77, -4.91], ["Ta", -9.88, -13.19, -6.59], ["Ta", -8.2, -11.49, -8.19], ["Ta", -6.57, -9.84, -9.83], ["Ta", -4.93, -8.19, -11.46], ["Ta", -13.15, -19.66, 0.02], ["Ta", -11.55, -18.08, -1.68], ["Ta", -9.83, -16.39, -3.3], ["Ta", -8.21, -14.75, -4.91], ["Ta", -6.52, -13.17, -6.61], ["Ta", -4.93, -11.48, -8.2], ["Ta", -3.29, -9.84, -9.84], ["Ta", -8.15, -18.09, -1.69], ["Ta", -6.56, -16.39, -3.29], ["Ta", -4.92, -14.77, -4.92], ["Ta", -3.29, -13.11, -6.55], ["Ta", -1.64, -11.47, -8.18], ["Ta", -4.91, -18.01, -1.62], ["Ta", -3.28, -16.39, -3.29], ["Ta", -1.66, -14.75, -4.92], ["Ta", 0.0, -16.39, -3.29], ["Ta", -16.41, -9.84, -6.55], ["Ta", -14.8, -8.14, -8.15], ["Ta", -14.77, -11.48, -4.92], ["Ta", -13.1, -9.84, -6.53], ["Ta", -11.45, -8.13, -8.17], ["Ta", -14.76, -14.76, -1.63], ["Ta", -13.14, -13.1, -3.29], ["Ta", -11.49, -11.48, -4.93], ["Ta", -9.9, -9.79, -6.62], ["Ta", -8.2, -8.2, -8.19], ["Ta", -6.57, -6.56, -9.84], ["Ta", -13.13, -16.4, 0.0], ["Ta", -11.55, -14.73, -1.67], ["Ta", -9.9, -13.17, -3.23], ["Ta", -6.51, -9.78, -6.61], ["Ta", -4.91, -8.19, -8.21], ["Ta", -3.28, -6.56, -9.83], ["Ta", -11.54, -18.09, 1.7], ["Ta", -8.17, -14.73, -1.71], ["Ta", -6.49, -13.15, -3.24], ["Ta", -4.92, -11.48, -4.93], ["Ta", -3.29, -9.84, -6.55], ["Ta", -16.4, -9.84, -3.27], ["Ta", -8.15, -18.08, 1.7], ["Ta", -6.56, -16.39, 0.01], ["Ta", -4.91, -14.78, -1.63], ["Ta", -3.29, -13.11, -3.27], ["Ta", -1.63, -11.47, -4.92], ["Ta", -3.28, -16.39, 0.01], ["Ta", -1.63, -14.77, -1.66], ["Ta", 0.0, -13.11, -3.29], ["Ta", -0.01, -16.39, 0.0], ["Ta", -14.76, -8.19, -4.92], ["Ta", -13.12, -6.56, -6.56], ["Ta", -14.77, -11.48, -1.64], ["Ta", -13.12, -9.85, -3.27], ["Ta", -11.49, -8.2, -4.92], ["Ta", -9.82, -6.55, -6.54], ["Ta", -13.13, -13.11, 0.0], ["Ta", -11.48, -11.49, -1.64], ["Ta", -9.91, -9.79, -3.23], ["Ta", -8.19, -8.2, -4.92], ["Ta", -6.56, -6.57, -6.55], ["Ta", -4.93, -4.92, -8.19], ["Ta", -13.13, -16.39, 3.28], ["Ta", -11.54, -14.7, 1.69], ["Ta", -9.84, -13.1, 0.0], ["Ta", -8.21, -11.48, -1.63], ["Ta", -6.5, -9.8, -3.21], ["Ta", -4.92, -8.19, -4.92], ["Ta", -3.28, -6.55, -6.56], ["Ta", -9.85, -16.39, 3.28], ["Ta", -8.14, -14.7, 1.69], ["Ta", -6.63, -13.16, -0.06], ["Ta", -4.91, -11.48, -1.64], ["Ta", -3.29, -9.85, -3.28], ["Ta", -1.67, -8.22, -4.94], ["Ta", -6.56, -16.38, 3.28], ["Ta", -4.93, -14.77, 1.62], ["Ta", -3.23, -13.16, -0.05], ["Ta", -1.64, -11.48, -1.65], ["Ta", -14.76, -11.48, 1.64], ["Ta", -1.64, -14.75, 1.64], ["Ta", -0.01, -13.11, 0.0], ["Ta", 1.62, -14.73, 1.62], ["Ta", -16.42, -6.58, -3.26], ["Ta", -14.75, -8.2, -1.64], ["Ta", -13.12, -6.56, -3.3], ["Ta", -13.13, -9.85, 0.0], ["Ta", -11.5, -8.19, -1.61], ["Ta", -9.82, -6.59, -3.27], ["Ta", -8.21, -4.92, -4.92], ["Ta", -13.14, -13.11, 3.29], ["Ta", -11.5, -11.48, 1.64], ["Ta", -9.82, -9.85, -0.02], ["Ta", -8.22, -8.19, -1.65], ["Ta", -6.57, -6.56, -3.29], ["Ta", -4.92, -4.92, -4.91], ["Ta", -11.49, -14.76, 4.89], ["Ta", -9.84, -13.11, 3.27], ["Ta", -8.21, -11.48, 1.65], ["Ta", -6.62, -9.79, -0.06], ["Ta", -4.91, -8.18, -1.62], ["Ta", -3.28, -6.55, -3.28], ["Ta", -1.64, -4.91, -4.92], ["Ta", -9.85, -16.38, 6.56], ["Ta", -8.23, -14.77, 4.93], ["Ta", -6.6, -13.15, 3.35], ["Ta", -3.23, -9.79, -0.05], ["Ta", -1.63, -8.19, -1.66], ["Ta", -4.92, -14.76, 4.92], ["Ta", -3.25, -13.17, 3.34], ["Ta", -1.64, -11.48, 1.64], ["Ta", 0.0, -9.83, -0.01], ["Ta", -1.62, -14.77, 4.93], ["Ta", -0.01, -13.12, 3.27], ["Ta", -13.1, -13.12, 6.56], ["Ta", -14.76, -4.92, -1.64], ["Ta", -14.83, -8.26, 1.59], ["Ta", -13.14, -6.58, -0.02], ["Ta", -11.5, -4.93, -1.66], ["Ta", -13.13, -9.85, 3.27], ["Ta", -11.43, -8.24, 1.59], ["Ta", -9.84, -6.55, 0.0], ["Ta", -8.19, -4.92, -1.63], ["Ta", -6.56, -3.27, -3.27], ["Ta", -11.49, -11.47, 4.92], ["Ta", -9.84, -9.85, 3.28], ["Ta", -8.22, -8.19, 1.65], ["Ta", -6.55, -6.57, 0.0], ["Ta", -4.92, -4.94, -1.66], ["Ta", -3.27, -3.28, -3.28], ["Ta", -11.48, -14.77, 8.21], ["Ta", -9.86, -13.1, 6.54], ["Ta", -8.23, -11.45, 4.9], ["Ta", -6.62, -9.78, 3.33], ["Ta", -4.93, -8.19, 1.64], ["Ta", -3.28, -6.56, 0.01], ["Ta", -1.65, -4.92, -1.64], ["Ta", -8.25, -14.72, 8.15], ["Ta", -6.62, -13.06, 6.51], ["Ta", -4.93, -11.47, 4.92], ["Ta", -3.24, -9.78, 3.32], ["Ta", -1.66, -8.21, 1.65], ["Ta", -0.06, -6.61, 0.05], ["Ta", -3.22, -13.03, 6.47], ["Ta", -1.62, -11.45, 4.9], ["Ta", -0.01, -9.83, 3.28], ["Ta", 0.0, -13.11, 6.56], ["Ta", 1.64, -11.48, 4.92], ["Ta", -14.81, -4.87, 1.59], ["Ta", -11.48, -4.91, 1.5], ["Ta", -9.86, -3.31, -0.05], ["Ta", -13.12, -9.84, 6.56], ["Ta", -11.44, -8.24, 4.96], ["Ta", -9.86, -6.54, 3.28], ["Ta", -8.17, -4.97, 1.61], ["Ta", -6.51, -3.35, -0.04], ["Ta", -11.49, -11.48, 8.2], ["Ta", -9.84, -9.85, 6.58], ["Ta", -8.25, -8.19, 4.92], ["Ta", -6.55, -6.56, 3.28], ["Ta", -4.93, -4.91, 1.63], ["Ta", -3.28, -3.28, 0.0], ["Ta", -1.65, -1.64, -1.64], ["Ta", -9.86, -13.12, 9.82], ["Ta", -8.21, -11.48, 8.2], ["Ta", -6.56, -9.85, 6.54], ["Ta", -4.93, -8.21, 4.92], ["Ta", -3.29, -6.56, 3.28], ["Ta", -1.65, -4.92, 1.65], ["Ta", -0.04, -3.23, 0.05], ["Ta", -1.61, -8.2, 4.92], ["Ta", 0.0, -6.55, 3.26], ["Ta", -13.11, -3.29, 3.28], ["Ta", -13.15, -6.58, 6.59], ["Ta", -11.51, -4.94, 5.08], ["Ta", -8.15, -4.97, 4.97], ["Ta", -6.51, -3.33, 3.34], ["Ta", -4.91, -1.64, 1.64], ["Ta", -14.75, -1.66, 4.92]]}, "run_times": ["relaxations with the learned potential PET-MAD, and not DFT, 4 runs (200 atoms): 29 to 104 s each on 4 vCPUs (AMD EPYC).", "PBEsol relaxation, in VASP, 6 runs (200 atoms): 259 to 1,697 s each on 32 vCPUs (AMD EPYC).", "r²SCAN single point with optical matrix elements, in VASP, 6 runs (200 atoms): 2,745 to 5,864 s each on 32 vCPUs (AMD EPYC, Intel Xeon).", "PBEsol single point with optical matrix elements, in VASP, 6 runs (200 atoms): 925 to 2,683 s each on 32 vCPUs (AMD EPYC, Intel Xeon).", "LDA single point with optical matrix elements, in VASP, 6 runs (200 atoms): 1,363 to 2,623 s each on 32 vCPUs (AMD EPYC, Intel Xeon)."]}